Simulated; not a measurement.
{"formula": "La2Ru2In", "space_group": "C2/c", "property": "relaxed structure and formation energy", "method": {"name": "r²SCAN", "program": "dft", "known_error": "On alloys and other crystals with few anions or none in our tests, it missed measured formation enthalpies by 0.05 eV per atom and volumes by 1.5% on average. Its competing phases and elements may have used any of our builds. Put on one zero, their energies agreed within 0.13 meV per atom in nine of ten, but about one magnetic run in fifty ended in another state."}, "notes": ["The hull is built from a list of measured and predicted phases of these elements, in the same method. Most of those were relaxed by a learned potential and then loosely by DFT, which in a few left the potential's cell as it was.", "In our tests the cohesive energies of 22 transition metals missed by 0.4 eV per atom on average, and a compound carries its elements' errors in proportion.", "The states at the Fermi level are averaged over about 0.1 eV.", "The formation energy is relative to double hcp La, hcp Ru and tetragonal In.", "Our list of phases has no other structure of this formula, so none was compared."], "structure": {"cell": {"a": 10.46, "b": 6.029, "c": 8.219, "beta": 112.91}, "sites": [["La", "8f", 0.1517, 0.1387, 0.1666], ["Ru", "8f", 0.1479, 0.3346, 0.5362], ["In", "4e", 0, 0.6085, 0.25]], "relaxed_in": "r²SCAN", "before_relaxation": {"source": "a calculated one from the Open Quantum Materials Database", "space_group": "C2/c", "cell": {"a": 10.373, "b": 5.742, "c": 8.422, "beta": 108.67}, "sites": [["La", "8f", 0.1462, 0.1495, 0.1474], ["Ru", "8f", 0.1445, 0.3349, 0.5236], ["In", "4e", 0, 0.6259, 0.25]]}}, "values": {"formation_energy_eV_per_atom": -0.379, "energy_above_hull_meV_per_atom": 28, "cohesive_energy_eV_per_atom": 4.95, "band_gap_eV": 0.0, "states_at_fermi_level_per_eV_per_atom": 0.42, "unenhanced_sommerfeld_coefficient_mJ_per_K2_per_mol_of_atoms": 0.99, "density_g_per_cm3": 8.27, "volume_Å3_per_atom": 23.88, "magnetic_order": "none", "dimensions_of_bonding": 3, "is_polar": false, "nearest_neighbours_Å": {"La–Ru": 2.53, "Ru–In": 2.78}, "neighbours": {"La": "6 Ru (1 at 2.53 and 5 at 3.04 to 3.64 Å), 4 In (2 at 3.44, 1 at 3.51 and 1 at 3.75 Å) and 4 La (2 at 3.61, 1 at 3.69 and 1 at 3.92 Å)", "Ru": "5 La (1 at 2.53 and 4 at 3.04 to 3.35 Å), 1 Ru at 2.64 Å and 2 In at 2.78 and 2.80 Å", "In": "4 Ru (2 at 2.78 and 2 at 2.80 Å) and 6 La (4 at 3.44 and 2 at 3.51 Å)"}, "lowest_mixture_of_other_formulas": [{"formula": "La5Ru3In2", "space_group": "I2_13", "share_of_atoms": 0.667, "formation_energy_eV_per_atom": -0.464, "structure_is_by_analogy": true}, {"formula": "La3Ru2In3", "space_group": "C2/m", "share_of_atoms": 0.178, "formation_energy_eV_per_atom": -0.547, "structure_is_by_analogy": true}, {"formula": "Ru", "share_of_atoms": 0.156}], "energy_above_that_mixture_meV_per_atom": 28}, "notes_on_the_results": {"notes": ["DFT reaches this structure both by itself and after a learned potential has taken the relaxation's first steps. No distortion of lower symmetry was looked for, except any that an order of spins or orbitals brings, so the crystal may be unstable against one.", "No lower state came from starting with parallel spins."]}, "run_times": {"relaxation_and_ground_state": ["The learned potential PET-MAD, first guess at the structure, which DFT may not use (10 atoms): 11 s on 4 vCPUs (Intel Xeon).", "r²SCAN single point, 3 runs (10 atoms): from 15 s (144 k-points, light settings) to 23 s (48 k-points, spin-polarised) on 4 vCPUs (AMD EPYC), summing to 56 s.", "r²SCAN single point, 3 runs (10 atoms): from 9 s (144 k-points, spin-polarised, light settings) to 11 s (384 k-points) on 16 vCPUs (AMD EPYC), summing to 30 s.", "r²SCAN relaxation, 4 runs (10 atoms): from 9 s (72 k-points, 4 steps) to 38 s (192 k-points, 12 steps) on 16 vCPUs (AMD EPYC), summing to 99 s.", "r²SCAN single point with band energies (10 atoms, 192 k-points, bands at 298 k-points): 39 s on 16 vCPUs (AMD EPYC).", "Together these used 49 vCPU-minutes."]}}